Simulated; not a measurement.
{"formula": "AgPdPtF6", "space_group": "P4_2nm", "property": "refractive index and optical absorption", "method": {"name": "r²SCAN by independent particles, moved to HSE06's gap, without excitons, local fields, phonons or spin–orbit coupling", "program": "dft", "known_error": "We have no test on magnets, and in our tests on 54 other crystals with direct gaps over 1.2 eV, it missed the refractive index measured below the gap by 3% on average."}, "notes": ["Spin–orbit coupling, which is left out, may change the gap and this spectrum.", "The onsets share the error of HSE06's gap. In our one test on a magnet of a 4d or 5d metal HSE06's gap was about 2 eV wider than the measured one, and in 44 magnetic insulators of 3d metals it missed by 0.7 eV on average.", "Coordinates of k are in the reciprocal axes of the conventional cell.", "The remaining notes are on the crystal's structure and ground state.", "r²SCAN can choose the wrong magnetic order, or give one to a crystal that really has none."], "caution": "Some of these results are doubtful; see the notes after them.", "structure": {"cell": {"a": 5.021, "c": 10.644}, "sites": [["Ag", "2a", 0, 0, 0], ["Pd", "2a", 0, 0, 0.3272], ["Pt", "2a", 0, 0, 0.6682], ["F", "4c", 0.1746, 0.1746, 0.5231], ["F", "4c", 0.1875, 0.1875, 0.8102], ["F", "4c", 0.2224, 0.2224, 0.1702]], "relaxed_in": "r²SCAN", "starting_structure": "a calculated one from the Alexandria database"}, "values": {"refractive_index_at_long_wavelengths": 2.72, "electronic_permittivity": 7.44, "refractive_index_at_589_nm": 0.91, "refractive_index_at_589_nm_by_polarisation": {"across c": 1.13, "along c": 0.48}, "birefringence_at_long_wavelengths": 0.329, "birefringence_at_589_nm": 0.647, "abbe_number": null, "onset_of_direct_absorption_at_1_per_μm_eV": 1.26, "onset_above_band_gap_eV": 0.01, "onset_of_direct_absorption_at_10_per_μm_eV": 1.28, "direct_absorption_at_589_nm_per_μm": 26, "efficiency_of_an_ideal_solar_cell_0.5_μm_thick_by_direct_absorption_percent": 32.7}, "ground_state": {"method": "r²SCAN", "program": "dft", "energy_above_hull_meV_per_atom": 111, "magnetic_order": "ferromagnetic"}, "notes_on_the_results": {"notes": ["Every transition is moved up by 1.10 eV, which makes the least direct gap 1.26 eV, as in HSE06. That is also its band gap, to within 0.02 eV.", "The transition across r²SCAN's least direct gap, at a point near k = (0.19, 0.19, 0.5), is weak: its Kane energy 2|p|²/m is 0.09 eV, as a mean over polarisations (0.14 across c and 0.00 along c). No transition at that point up to 3.0 eV higher has a mean Kane energy of 1 eV. But absorption is strong just above that gap, so the transition across the least direct gap doesn't describe the edge.", "The polarisations' onsets lie close together: their spread, from where one reaches 1 per μm to where all do, is 0.05 eV.", "Up to 8 eV, the mean ε₂, smoothed by 0.1 eV, has peaks of 14 at 1.7 eV and 6.8 at 3.4 eV.", "Light of 589 nm lies above the direct gap, so the index there is the real part of a complex one, which we haven't tested and which can change fast with the wavelength. The mean index doesn't rise from 656 nm to 486, where it is 2.24 and 1.76, so it has no Abbe number.", "The mean indices, the absorption, its onsets and the efficiency are from n and k averaged over the three principal polarisations, whose permittivities are the eigenvalues of the complex tensor. The electronic permittivity is the mean of those eigenvalues in the static limit, and so needn't be the mean index squared. At 589 nm the three polarisations have indices of 0.48, 1.13 and 1.13, and coefficients 4πk/λ of 47, 15 and 15 per μm. Where the polarisations differ much, a real film or powder can be far from their mean, depending on its grains' size and orientation. For the first polarisation, ε₁ is negative, and a flat face would reflect 73% of the light, so the coefficient says how fast light dies away inside the crystal, and not how much of a beam is absorbed. Strong transitions at lower photon energies push at least one polarisation's ε₁ near or below zero there. Local fields and those transitions' lifetimes would move and weaken that resonance, so the values at this wavelength are only rough.", "Sunlight (AM1.5G) offers 37.6 mA/cm² above the band gap of 1.25 eV, of which a film 500 nm thick on a mirror, with no reflection at its front, absorbs 37.2. With only the radiative loss of a perfect absorber with that gap, a film's efficiency would be 32.7%. That is as uncertain as the absorption near the edge.", "The shift exceeds the gap that it corrects, so the strength of the absorption near the edge is uncertain. Where that absorption is strong, the index is uncertain too, even at long wavelengths. In a magnet one shift for all transitions is crude, and those within an ion's own shell, which colour many such crystals, are missing. If p, d or f levels of Pt form a band edge, spin–orbit coupling mixes them, which can brighten a weak or forbidden transition, though not one that parity forbids.", "The remaining notes are on the crystal's structure and ground state.", "Without a U, the gap in r²SCAN of a compound with moments on an open d shell can be several times too narrow."]}, "run_times": {"this_property": ["HSE06 single point with band energies (18 atoms, 32 k-points, bands at 1 k-point, spin-polarised): 45 s on 16 vCPUs (AMD EPYC).", "r²SCAN single point with independent-particle optics (18 atoms, 144 k-points, 175 bands, k·p interpolation between the k-points, spin-polarised): 2.9 min on 4 vCPUs (AMD EPYC).", "r²SCAN single point with independent-particle optics (18 atoms, 144 k-points, 1 k-point for the optics, 42 empty bands, spin-polarised): 2.6 min on 4 vCPUs (AMD EPYC).", "Together these used 34 vCPU-minutes."]}}